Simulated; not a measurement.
{"material": "amorphous Nb₀.₇Ti₀.₃O₁.₄₃N₀.₆₁ on Si", "family": "amorphous insulators on silicon, germanium and other cubic channels", "design": {"channel": "Si", "host": "Nb", "guest": "Ti", "share": 0.3, "nitrogen": 0.3}, "what": "one periodic stack of amorphous Nb₀.₇Ti₀.₃O₁.₄₃N₀.₆₁ and Si(001), with two interfaces", "formula": "Nb28Ti12N28O68Si88", "method": "A stack is periodic, with two abrupt interfaces on Si(001), and has no native oxide, interlayer, hydrogen or fixed charge. The insulator has just enough extra anions to take the electrons of the faces' cut bonds. The insulator was melted and quenched between the faces by the learned potential PET-MAD, with every mass set to 25 u, under restraints that keep the channel whole, its back bonds free of anions, the anions apart and the film unpolarised. Then r²SCAN relaxed it for up to about eight steps at one k-point, with the channel's inner planes held, and lined up the two sides by the potentials at their atoms. The insulator's edges are medians over 6 cells of the glass alone, which PET-MAD quenched and r²SCAN relaxed. They are from PBE0 with 1/ε∞ of exact exchange, in one snapshot of PET-MAD's zero-point and 300 K vibrations. The channel's edges are HSE06's at r²SCAN's lattice, with the valence edge raised as spin–orbit coupling raises r²SCAN's. The code is our DFT code, but for the channel's lattice and spin–orbit shift and the glass's ε∞, which are VASP's.", "check_against_measurements": {"summary": "This method failed its check, against internal photoemission from one group on 12 channels and photoemission from seven groups on silicon. Between channels, a change in the insulator's conduction edge over the channel's valence edge was 0.68 eV off (root mean square), where 0.5 was allowed and predicting no change gives 0.70. A change of insulator was 0.69 eV off for electrons, against 0.64, and 0.87 for holes, against 0.92. Without silica, both were about twice as far off as predicting no change. Against internal photoemission, the conduction edges of insulators other than silica lay 0.5 eV too low on silicon, on average, and 0.5 eV too high on germanium. Barriers for holes were 0.7 eV too high on average, and Al₂O₃'s and HfO₂'s on silicon 0.9 to 2.3 eV too high. Nine of the alloy channels weren't compared, SiGe among them. The channel's gap, which the barrier for electrons subtracts, is unchecked, as are the density, the permittivity and the bonds.", "properties": {}}, "caveats": ["The potential feels no long-range field, and it sets where the ions near the interface end up, and so the interface's dipole. Melting eight pairs again in r²SCAN moved their mean barriers by up to 0.7 eV, and the standard errors leave that out.", "A stack has a gap if r²SCAN gives it over 0.3 eV at its one k-point. The others are averaged in, and the mean is unsound if they are the majority.", "By our own rule, a cell is partly crystallised if its cations' strongest Bragg peak is over half a perfect crystal's. Glassy ones have 0.15 to 0.4 of it, and some lie between.", "The hybrid's gaps of these glasses can miss those of real films by about 2 eV either way. Silica's is 9.9 eV against a measured 8.9 (Afanas'ev and Stesmans, 2000)."], "this_stack": {"electron_barrier_ev": null, "hole_barrier_ev": null, "r2scan_gap_at_one_k_point_ev": 0.037}, "mean_of_all_stacks": {"electron_barrier_ev": null, "hole_barrier_ev": null, "percent_with_a_gap": 20.0}, "partly_crystallised": false, "strongest_bragg_peak_of_the_cations": 0.253, "mean_atom_of_the_channel_faces": {"bonds_to_insulator_anions": 2.062, "bonds_to_insulator_cations": 0.062, "bonds_along_the_face": 0.0, "share_with_under_four_bonds": 0.062}, "largest_force_left_ev_angstrom": 0.124, "quench_ps": 13.8, "structure_from_learned_potential": {"lattice_angstrom": [[10.88, 0.0, 0.0], [0.0, 10.88, 0.0], [0.0, 0.0, 33.187]], "sites_fractional": [["Si", 0.0086, 0.0144, 0.4084], ["Si", 0.2208, 0.2358, 0.4088], ["Si", 0.0232, 0.5266, 0.4119], ["Si", 0.2319, 0.7199, 0.4127], ["Si", 0.5095, 0.0238, 0.4087], ["Si", 0.7215, 0.2228, 0.4099], ["Si", 0.5215, 0.5178, 0.4108], ["Si", 0.731, 0.7251, 0.4164], ["Si", 0.1183, 0.3806, 0.3688], ["Si", 0.3703, 0.1312, 0.3683], ["Si", 0.127, 0.8695, 0.3714], ["Si", 0.3763, 0.6236, 0.3701], ["Si", 0.6254, 0.3739, 0.3693], ["Si", 0.8653, 0.1199, 0.3682], ["Si", 0.6222, 0.8697, 0.3732], ["Si", 0.8729, 0.6259, 0.3715], ["Si", 0.9958, 0.2486, 0.3286], ["Si", 0.2479, 0.998, 0.3288], ["Si", 0.998, 0.7503, 0.3294], ["Si", 0.2511, 0.499, 0.3285], ["Si", 0.4985, 0.2531, 0.3278], ["Si", 0.7445, 0.9922, 0.3285], ["Si", 0.4996, 0.7496, 0.3291], ["Si", 0.7515, 0.4999, 0.3289], ["Si", 0.125, 0.125, 0.2868], ["Si", 0.375, 0.375, 0.2868], ["Si", 0.125, 0.625, 0.2868], ["Si", 0.375, 0.875, 0.2868], ["Si", 0.625, 0.125, 0.2868], ["Si", 0.875, 0.375, 0.2868], ["Si", 0.625, 0.625, 0.2868], ["Si", 0.875, 0.875, 0.2868], ["Si", 0.0, 0.0, 0.2459], ["Si", 0.25, 0.25, 0.2459], ["Si", 0.0, 0.5, 0.2459], ["Si", 0.25, 0.75, 0.2459], ["Si", 0.5, 0.0, 0.2459], ["Si", 0.75, 0.25, 0.2459], ["Si", 0.5, 0.5, 0.2459], ["Si", 0.75, 0.75, 0.2459], ["Si", 0.125, 0.375, 0.2049], ["Si", 0.375, 0.125, 0.2049], ["Si", 0.125, 0.875, 0.2049], ["Si", 0.375, 0.625, 0.2049], ["Si", 0.625, 0.375, 0.2049], ["Si", 0.875, 0.125, 0.2049], ["Si", 0.625, 0.875, 0.2049], ["Si", 0.875, 0.625, 0.2049], ["Si", 0.0, 0.25, 0.1639], ["Si", 0.25, 0.0, 0.1639], ["Si", 0.0, 0.75, 0.1639], ["Si", 0.25, 0.5, 0.1639], ["Si", 0.5, 0.25, 0.1639], ["Si", 0.75, 0.0, 0.1639], ["Si", 0.5, 0.75, 0.1639], ["Si", 0.75, 0.5, 0.1639], ["Si", 0.125, 0.125, 0.1229], ["Si", 0.375, 0.375, 0.1229], ["Si", 0.125, 0.625, 0.1229], ["Si", 0.375, 0.875, 0.1229], ["Si", 0.625, 0.125, 0.1229], ["Si", 0.875, 0.375, 0.1229], ["Si", 0.625, 0.625, 0.1229], ["Si", 0.875, 0.875, 0.1229], ["Si", 0.0004, 0.0002, 0.0813], ["Si", 0.2457, 0.2529, 0.0794], ["Si", 0.9948, 0.5042, 0.0806], ["Si", 0.2612, 0.7443, 0.0816], ["Si", 0.4994, 0.9959, 0.0809], ["Si", 0.7531, 0.2484, 0.0827], ["Si", 0.4973, 0.5018, 0.0808], ["Si", 0.7515, 0.7536, 0.0821], ["Si", 0.1022, 0.3689, 0.0374], ["Si", 0.3822, 0.1293, 0.0403], ["Si", 0.137, 0.8732, 0.0444], ["Si", 0.3887, 0.6308, 0.0346], ["Si", 0.6278, 0.3759, 0.0434], ["Si", 0.8799, 0.1325, 0.0404], ["Si", 0.6269, 0.8685, 0.0389], ["Si", 0.8804, 0.6433, 0.0389], ["Si", 0.9513, 0.3099, 0.9777], ["Si", 0.2468, 0.008, 0.0025], ["Si", 0.0327, 0.7534, 0.9968], ["Si", 0.219, 0.5265, 0.0054], ["Si", 0.5312, 0.2321, 0.9999], ["Si", 0.7306, 0.0244, 0.0028], ["Si", 0.5577, 0.7196, 0.9875], ["Si", 0.748, 0.5101, 0.0045], ["Nb", 0.7325, 0.1716, 0.9248], ["Ti", 0.7151, 0.0238, 0.5811], ["O", 0.8073, 0.1745, 0.8646], ["O", 0.2686, 0.9487, 0.6892], ["O", 0.5675, 0.7454, 0.7937], ["O", 0.2306, 0.784, 0.9023], ["Nb", 0.6452, 0.5931, 0.8131], ["Nb", 0.8717, 0.6464, 0.8641], ["O", 0.0222, 0.8138, 0.5237], ["Nb", 0.0931, 0.5326, 0.9286], ["Nb", 0.0132, 0.0261, 0.9462], ["N", 0.5399, 0.8153, 0.9456], ["Ti", 0.4185, 0.6885, 0.7813], ["Nb", 0.1519, 0.8494, 0.5657], ["N", 0.2912, 0.944, 0.5969], ["O", 0.619, 0.6186, 0.658], ["N", 0.6494, 0.5911, 0.9713], ["O", 0.7988, 0.7865, 0.4573], ["O", 0.1465, 0.0266, 0.909], ["Ti", 0.8306, 0.1008, 0.7539], ["N", 0.6055, 0.8996, 0.5972], ["O", 0.0733, 0.4252, 0.6297], ["Ti", 0.5959, 0.3291, 0.7486], ["Nb", 0.3497, 0.3706, 0.4905], ["Nb", 0.3901, 0.5901, 0.5699], ["O", 0.6034, 0.4012, 0.699], ["O", 0.9615, 0.4766, 0.8474], ["N", 0.6284, 0.6171, 0.4352], ["Nb", 0.3512, 0.8083, 0.6982], ["N", 0.4407, 0.2612, 0.5221], ["Ti", 0.0903, 0.8698, 0.8814], ["Ti", 0.1228, 0.0475, 0.7059], ["N", 0.6396, 0.4802, 0.7716], ["O", 0.4475, 0.5626, 0.8197], ["O", 0.6159, 0.1208, 0.4224], ["N", 0.9741, 0.9899, 0.46], ["O", 0.0305, 0.7242, 0.7698], ["O", 0.8416, 0.4139, 0.9808], ["O", 0.2729, 0.4732, 0.5331], ["Nb", 0.2611, 0.3219, 0.7506], ["O", 0.7507, 0.9953, 0.7139], ["Nb", 0.6283, 0.7861, 0.6423], ["N", 0.7033, 0.5465, 0.8672], ["O", 0.9512, 0.101, 0.7091], ["N", 0.7816, 0.28, 0.4526], ["N", 0.2429, 0.2664, 0.4606], ["Nb", 0.3794, 0.8743, 0.9152], ["Nb", 0.8918, 0.8834, 0.4949], ["O", 0.0165, 0.7453, 0.8514], ["O", 0.9313, 0.2111, 0.7886], ["O", 0.4649, 0.7093, 0.6041], ["O", 0.9416, 0.6046, 0.9162], ["Nb", 0.9173, 0.6095, 0.7469], ["O", 0.5152, 0.8488, 0.68], ["O", 0.7643, 0.6387, 0.7236], ["O", 0.3202, 0.9377, 0.9658], ["Nb", 0.9728, 0.7562, 0.6537], ["O", 0.2593, 0.6924, 0.6715], ["O", 0.0189, 0.9032, 0.6768], ["O", 0.0403, 0.3747, 0.9419], ["O", 0.0028, 0.4571, 0.5445], ["O", 0.1391, 0.1195, 0.6509], ["O", 0.8095, 0.0549, 0.6251], ["O", 0.0684, 0.2062, 0.8494], ["O", 0.6374, 0.1739, 0.5756], ["Ti", 0.8557, 0.9922, 0.6741], ["O", 0.1673, 0.2541, 0.5694], ["O", 0.6998, 0.2012, 0.7566], ["O", 0.3738, 0.0023, 0.8793], ["O", 0.4778, 0.4426, 0.5867], ["Nb", 0.0167, 0.3564, 0.8123], ["O", 0.9383, 0.4536, 0.7641], ["N", 0.1724, 0.3922, 0.7934], ["O", 0.1203, 0.9505, 0.7522], ["Nb", 0.3582, 0.3713, 0.9243], ["O", 0.4453, 0.7486, 0.8764], ["O", 0.7979, 0.9665, 0.5342], ["O", 0.2697, 0.7101, 0.8172], ["O", 0.1904, 0.1807, 0.7288], ["O", 0.4997, 0.6063, 0.5243], ["Nb", 0.1527, 0.831, 0.7912], ["O", 0.7769, 0.7753, 0.886], ["Nb", 0.2404, 0.1157, 0.8556], ["Nb", 0.1624, 0.5332, 0.6662], ["Nb", 0.2061, 0.1059, 0.602], ["Nb", 0.1053, 0.135, 0.4802], ["O", 0.0696, 0.7503, 0.6053], ["Nb", 0.6236, 0.4928, 0.9166], ["Ti", 0.4292, 0.8667, 0.5758], ["O", 0.7863, 0.9504, 0.9619], ["O", 0.8194, 0.6475, 0.8048], ["Ti", 0.6896, 0.8799, 0.921], ["N", 0.2268, 0.4392, 0.7057], ["N", 0.1299, 0.6202, 0.4281], ["O", 0.2947, 0.249, 0.8891], ["O", 0.2161, 0.9949, 0.505], ["N", 0.1171, 0.6267, 0.9799], ["N", 0.4559, 0.5032, 0.8998], ["N", 0.6429, 0.1375, 0.9797], ["Nb", 0.348, 0.8951, 0.4905], ["O", 0.9379, 0.9775, 0.8864], ["O", 0.2908, 0.1594, 0.8078], ["Ti", 0.3497, 0.6229, 0.864], ["O", 0.8512, 0.9967, 0.7974], ["O", 0.0811, 0.0122, 0.573], ["O", 0.3745, 0.186, 0.6052], ["O", 0.6488, 0.0218, 0.8996], ["N", 0.1084, 0.1307, 0.4198], ["O", 0.3058, 0.7729, 0.4529], ["Ti", 0.5997, 0.5345, 0.4866], ["Nb", 0.1316, 0.4228, 0.5746], ["N", 0.0085, 0.6204, 0.69], ["N", 0.472, 0.4462, 0.4555], ["O", 0.7335, 0.4663, 0.5097], ["O", 0.434, 0.9801, 0.449], ["N", 0.1367, 0.9523, 0.834], ["N", 0.672, 0.3272, 0.9169], ["N", 0.989, 0.2291, 0.5025], ["O", 0.1298, 0.0901, 0.9849], ["N", 0.3025, 0.7682, 0.5435], ["N", 0.0169, 0.8589, 0.9583], ["O", 0.2553, 0.4614, 0.9615], ["O", 0.4784, 0.9308, 0.5267], ["O", 0.432, 0.3113, 0.7579], ["O", 0.9575, 0.4659, 0.4518], ["Nb", 0.9254, 0.0889, 0.8402], ["O", 0.2118, 0.5317, 0.8873], ["Ti", 0.6106, 0.5641, 0.7111], ["N", 0.8058, 0.8094, 0.6516], ["Nb", 0.491, 0.2688, 0.575], ["O", 0.2475, 0.5501, 0.605], ["O", 0.4571, 0.6394, 0.728], ["Nb", 0.8727, 0.3658, 0.4878], ["N", 0.4543, 0.3024, 0.9616], ["N", 0.8988, 0.1821, 0.9501], ["O", 0.314, 0.8142, 0.7552]]}, "structure_after_r2scan": {"lattice_angstrom": [[10.88, 0.0, 0.0], [0.0, 10.88, 0.0], [0.0, 0.0, 33.187]], "sites_fractional": [["Si", 0.0103, 0.0155, 0.4084], ["Si", 0.2226, 0.234, 0.4083], ["Si", 0.0239, 0.526, 0.4114], ["Si", 0.2341, 0.7195, 0.4121], ["Si", 0.5106, 0.0253, 0.4076], ["Si", 0.7225, 0.2221, 0.4095], ["Si", 0.5223, 0.5156, 0.41], ["Si", 0.7309, 0.7246, 0.416], ["Si", 0.1198, 0.3796, 0.369], ["Si", 0.3713, 0.1318, 0.3676], ["Si", 0.1275, 0.8697, 0.3719], ["Si", 0.3771, 0.6226, 0.3697], ["Si", 0.6271, 0.3736, 0.369], ["Si", 0.8666, 0.1198, 0.3683], ["Si", 0.6221, 0.8693, 0.3733], ["Si", 0.8733, 0.6263, 0.3716], ["Si", 0.9969, 0.2486, 0.3286], ["Si", 0.2475, 0.998, 0.3288], ["Si", 0.9988, 0.7506, 0.3294], ["Si", 0.2508, 0.4984, 0.3283], ["Si", 0.4996, 0.2535, 0.3274], ["Si", 0.7449, 0.9925, 0.3285], ["Si", 0.5, 0.7494, 0.3289], ["Si", 0.7523, 0.5006, 0.3287], ["Si", 0.125, 0.125, 0.2868], ["Si", 0.375, 0.375, 0.2868], ["Si", 0.125, 0.625, 0.2868], ["Si", 0.375, 0.875, 0.2868], ["Si", 0.625, 0.125, 0.2868], ["Si", 0.875, 0.375, 0.2868], ["Si", 0.625, 0.625, 0.2868], ["Si", 0.875, 0.875, 0.2868], ["Si", 0.0, 0.0, 0.2459], ["Si", 0.25, 0.25, 0.2459], ["Si", 0.0, 0.5, 0.2459], ["Si", 0.25, 0.75, 0.2459], ["Si", 0.5, 0.0, 0.2459], ["Si", 0.75, 0.25, 0.2459], ["Si", 0.5, 0.5, 0.2459], ["Si", 0.75, 0.75, 0.2459], ["Si", 0.125, 0.375, 0.2049], ["Si", 0.375, 0.125, 0.2049], ["Si", 0.125, 0.875, 0.2049], ["Si", 0.375, 0.625, 0.2049], ["Si", 0.625, 0.375, 0.2049], ["Si", 0.875, 0.125, 0.2049], ["Si", 0.625, 0.875, 0.2049], ["Si", 0.875, 0.625, 0.2049], ["Si", 0.0, 0.25, 0.1639], ["Si", 0.25, 0.0, 0.1639], ["Si", 0.0, 0.75, 0.1639], ["Si", 0.25, 0.5, 0.1639], ["Si", 0.5, 0.25, 0.1639], ["Si", 0.75, 0.0, 0.1639], ["Si", 0.5, 0.75, 0.1639], ["Si", 0.75, 0.5, 0.1639], ["Si", 0.125, 0.125, 0.1229], ["Si", 0.375, 0.375, 0.1229], ["Si", 0.125, 0.625, 0.1229], ["Si", 0.375, 0.875, 0.1229], ["Si", 0.625, 0.125, 0.1229], ["Si", 0.875, 0.375, 0.1229], ["Si", 0.625, 0.625, 0.1229], ["Si", 0.875, 0.875, 0.1229], ["Si", 0.9998, 0.0021, 0.0812], ["Si", 0.247, 0.2517, 0.0799], ["Si", 0.9965, 0.5033, 0.081], ["Si", 0.2611, 0.7446, 0.0817], ["Si", 0.499, 0.9946, 0.0805], ["Si", 0.7522, 0.2481, 0.0829], ["Si", 0.4974, 0.5016, 0.0809], ["Si", 0.7523, 0.7526, 0.0823], ["Si", 0.109, 0.3708, 0.0387], ["Si", 0.3792, 0.1262, 0.0396], ["Si", 0.1332, 0.8705, 0.0445], ["Si", 0.3897, 0.6321, 0.0344], ["Si", 0.6253, 0.3734, 0.0434], ["Si", 0.8829, 0.1375, 0.0394], ["Si", 0.6287, 0.867, 0.0387], ["Si", 0.8792, 0.6403, 0.0391], ["Si", 0.9533, 0.299, 0.9837], ["Si", 0.2427, 0.0026, 0.0025], ["Si", 0.0308, 0.7474, 0.9969], ["Si", 0.2231, 0.5246, 0.0068], ["Si", 0.5317, 0.2282, 0.0001], ["Si", 0.735, 0.0227, 0.0039], ["Si", 0.559, 0.7175, 0.9877], ["Si", 0.7487, 0.5043, 0.0051], ["Nb", 0.7352, 0.1721, 0.9265], ["Ti", 0.7176, 0.0218, 0.5813], ["O", 0.8024, 0.1794, 0.8641], ["O", 0.2658, 0.9398, 0.6896], ["O", 0.5656, 0.7407, 0.7956], ["O", 0.2261, 0.7808, 0.9042], ["Nb", 0.6484, 0.5886, 0.8124], ["Nb", 0.8744, 0.6426, 0.863], ["O", 0.0238, 0.8127, 0.5222], ["Nb", 0.0931, 0.521, 0.931], ["Nb", 0.006, 0.0176, 0.9457], ["N", 0.5438, 0.813, 0.945], ["Ti", 0.418, 0.6823, 0.7817], ["Nb", 0.152, 0.8502, 0.5633], ["N", 0.2929, 0.945, 0.5955], ["O", 0.6163, 0.6165, 0.6576], ["N", 0.6497, 0.5869, 0.9709], ["O", 0.798, 0.7856, 0.4572], ["O", 0.1392, 0.0218, 0.9077], ["Ti", 0.8279, 0.0936, 0.7529], ["N", 0.6035, 0.9016, 0.5964], ["O", 0.0758, 0.4202, 0.6278], ["Ti", 0.5947, 0.3246, 0.747], ["Nb", 0.353, 0.3679, 0.49], ["Nb", 0.3937, 0.5846, 0.5697], ["O", 0.6004, 0.3994, 0.698], ["O", 0.9581, 0.4701, 0.8445], ["N", 0.6283, 0.6161, 0.4344], ["Nb", 0.3516, 0.8013, 0.6981], ["N", 0.4411, 0.2582, 0.5229], ["Ti", 0.0903, 0.8624, 0.8832], ["Ti", 0.1205, 0.0374, 0.7067], ["N", 0.6409, 0.4703, 0.7719], ["O", 0.4476, 0.5528, 0.8179], ["O", 0.6167, 0.1211, 0.4225], ["N", 0.9739, 0.9923, 0.4599], ["O", 0.0308, 0.7127, 0.7686], ["O", 0.8477, 0.4087, 0.9843], ["O", 0.2735, 0.4715, 0.5316], ["Nb", 0.2605, 0.315, 0.7488], ["O", 0.7514, 0.9815, 0.7143], ["Nb", 0.6256, 0.7842, 0.6404], ["N", 0.7003, 0.5475, 0.8668], ["O", 0.949, 0.0934, 0.7093], ["N", 0.7836, 0.2793, 0.4521], ["N", 0.2449, 0.2665, 0.4602], ["Nb", 0.38, 0.8659, 0.9165], ["Nb", 0.892, 0.8836, 0.494], ["O", 0.0161, 0.742, 0.8493], ["O", 0.9239, 0.2083, 0.7873], ["O", 0.4695, 0.7072, 0.6024], ["O", 0.9464, 0.5938, 0.9142], ["Nb", 0.9213, 0.602, 0.7439], ["O", 0.5124, 0.8448, 0.6794], ["O", 0.7637, 0.6331, 0.7237], ["O", 0.3187, 0.9327, 0.966], ["Nb", 0.9724, 0.7511, 0.6516], ["O", 0.2613, 0.683, 0.6714], ["O", 0.0165, 0.8957, 0.6771], ["O", 0.0443, 0.3651, 0.9459], ["O", 0.002, 0.4551, 0.544], ["O", 0.1391, 0.111, 0.6511], ["O", 0.8102, 0.0532, 0.6258], ["O", 0.0658, 0.1947, 0.8467], ["O", 0.6381, 0.1698, 0.5757], ["Ti", 0.854, 0.9825, 0.6738], ["O", 0.1689, 0.251, 0.5678], ["O", 0.6968, 0.1947, 0.7527], ["O", 0.3742, 0.9919, 0.88], ["O", 0.4805, 0.4397, 0.587], ["Nb", 0.0144, 0.3489, 0.8106], ["O", 0.9413, 0.4469, 0.7613], ["N", 0.1716, 0.383, 0.7921], ["O", 0.117, 0.9409, 0.7528], ["Nb", 0.3545, 0.362, 0.9247], ["O", 0.4381, 0.7302, 0.8794], ["O", 0.8011, 0.9646, 0.5344], ["O", 0.2702, 0.6989, 0.8171], ["O", 0.1898, 0.1709, 0.7293], ["O", 0.501, 0.6014, 0.5239], ["Nb", 0.1526, 0.8204, 0.7921], ["O", 0.7839, 0.7704, 0.8871], ["Nb", 0.2402, 0.1061, 0.8558], ["Nb", 0.163, 0.5262, 0.6646], ["Nb", 0.2038, 0.1026, 0.6015], ["Nb", 0.1079, 0.1341, 0.4803], ["O", 0.0705, 0.7516, 0.6035], ["Nb", 0.6216, 0.4915, 0.9167], ["Ti", 0.4287, 0.8632, 0.5742], ["O", 0.7943, 0.9503, 0.9626], ["O", 0.8186, 0.6433, 0.8043], ["Ti", 0.6961, 0.8779, 0.9218], ["N", 0.2259, 0.4303, 0.7044], ["N", 0.131, 0.6204, 0.4268], ["O", 0.2881, 0.2377, 0.8905], ["O", 0.2148, 0.9903, 0.5047], ["N", 0.1158, 0.6193, 0.9811], ["N", 0.4557, 0.4849, 0.897], ["N", 0.6452, 0.1337, 0.9806], ["Nb", 0.3496, 0.8946, 0.4885], ["O", 0.9332, 0.9743, 0.8849], ["O", 0.2946, 0.153, 0.809], ["Ti", 0.3502, 0.6039, 0.8638], ["O", 0.8441, 0.9945, 0.7975], ["O", 0.0789, 0.0126, 0.5724], ["O", 0.3739, 0.1849, 0.6053], ["O", 0.6555, 0.0179, 0.9001], ["N", 0.1129, 0.1281, 0.4197], ["O", 0.3115, 0.7668, 0.4529], ["Ti", 0.6028, 0.5335, 0.4856], ["Nb", 0.1329, 0.4193, 0.5725], ["N", 0.0079, 0.6119, 0.6876], ["N", 0.4757, 0.4431, 0.4554], ["O", 0.7339, 0.4646, 0.5092], ["O", 0.4308, 0.984, 0.4476], ["N", 0.1473, 0.9392, 0.8347], ["N", 0.6838, 0.3326, 0.9209], ["N", 0.9906, 0.2275, 0.5024], ["O", 0.1232, 0.0806, 0.9843], ["N", 0.3021, 0.7647, 0.5433], ["N", 0.0184, 0.8502, 0.9573], ["O", 0.2617, 0.4589, 0.9629], ["O", 0.4784, 0.9257, 0.5249], ["O", 0.4303, 0.3058, 0.7562], ["O", 0.9603, 0.466, 0.4519], ["Nb", 0.916, 0.0877, 0.8407], ["O", 0.2113, 0.5189, 0.8886], ["Ti", 0.6105, 0.5616, 0.7097], ["N", 0.8053, 0.8018, 0.6487], ["Nb", 0.492, 0.265, 0.5755], ["O", 0.2497, 0.5442, 0.6038], ["O", 0.4594, 0.6361, 0.7282], ["Nb", 0.875, 0.3644, 0.4871], ["N", 0.4558, 0.2932, 0.9603], ["N", 0.8974, 0.1786, 0.951], ["O", 0.3122, 0.8066, 0.7553]]}, "definitions": "The barrier for holes is the channel's valence edge less the insulator's, and that for electrons is the insulator's conduction edge less the channel's. By our own rule, the glass's valence edge passes over one filled level for every 20 anions, which in oxides usually puts it 0.2 to 0.7 eV under the highest, and with nitrogen can put it further. Its conduction edge passes over up to as many empty levels that are spread over fewer than ten atoms.", "notes_on_the_results": {"why_null": "Most of this design's stacks have no gap, so charge can cross their interfaces and pin the line-up. The mean barriers are left null, as are those of each stack with no gap."}, "run_times": ["r²SCAN and HSE06 on the channel's crystal in our DFT code (8 atoms): 26 s on 16 vCPUs (Intel Xeon).", "melt, quench and vibrations of the glass with PET-MAD, 6 runs (104 atoms): 1,913 to 2,524 s each on 4 vCPUs (AMD EPYC).", "r²SCAN relaxation of the glass in our DFT code, 6 runs (104 atoms): 261 to 782 s each on 16 vCPUs (AMD EPYC, Intel Xeon).", "levels of the glass in our DFT code, once with HSE06 and twice with dielectric-dependent PBE0, 6 runs (104 atoms): 285 to 558 s each on 16 vCPUs (AMD EPYC, Intel Xeon).", "melt and quench of the insulator on the channel with PET-MAD, 10 runs (224 atoms): 581 to 1,327 s each on 16 vCPUs (AMD EPYC, Intel Xeon).", "r²SCAN relaxation of the stack in our DFT code, 10 runs (224 atoms): 144 to 467 s each on 16 vCPUs (AMD EPYC, Intel Xeon)."]}